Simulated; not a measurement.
{"material": "amorphous Al₆₃Si₃₂B₅ oxynitride with 33% N", "family": "silicate glasses and oxynitrides", "design": {"base": "Al", "second": "B", "second_percent": 5, "third": "Si", "third_percent": 32, "fourth": null, "fourth_percent": 0, "nitrogen": 33}, "nominal_atomic_percent": {"Al": 25.98, "B": 2.06, "N": 19.39, "O": 39.37, "Si": 13.2}, "method": "One cell of this glass, which learned potentials quenched from the melt and DFT then relaxed. One cell's values scatter about the glass's. Springs kept the hot anions from pairing. So fast a quench leaves more disorder than a real glass has, and the composition may really crystallise or unmix. VASP then calculated the cells in r²SCAN+rVV10 at one k-point, without spin. A learned potential proposes how the ions follow a strain or a field, and directions in which it slides are pinned. That can leave one cell's modulus a fifth too high. The moduli are Voigt's averages, an upper bound. Neighbours are counted within 1.32 times the cation's usual distance to its three nearest anions, and their means are over the cations. The mean bond length averages each kind of bond's median. The formation energy is from the elements' crystals and molecules, with no correction. The electrons' responses are plain r²SCAN's. The spectrum is of independent electrons on a finer mesh, with the empty bands raised by HSE06's shift. Tauc's line is fitted where α is 30,000 to 200,000 per cm, and no gap is given where it ends well below the cells' lowest transitions. The index is at 633 nm, from ε∞ in a finite field, with that spectrum's dispersion.", "check_against_measurements": {"summary": "Against measurements on dense films and bulk glasses of oxides and oxynitrides, this method's mean error, and its root-mean-square error in a change, were: density 1% low and 5% (45 cases); Young's modulus 18% low and 21% (29 cases); index 1% high and 3% (34 cases); dielectric constant κ 3% low and 37% (76 cases); Tauc gap 13% low and 23% (31 cases, and 1 with no value). Over amorphous materials of all sorts, they were 1% high and 2% for 50 bond lengths, and 1% high and 13% for 53 coordination numbers. No formation energy or thermal conductivity was compared.", "properties": {"density": {"bar": "met", "least_change_taken_as_resolved": "12%"}, "Young's modulus": {"bar": "missed, with an error in a change of 21% (23% among films), against a bar of 11% and 64% for predicting no change", "least_change_taken_as_resolved": "26%"}, "refractive index": {"bar": "missed, with an error in a change of 4.1% among films, against a bar of 3.5% and 19% for predicting no change", "least_change_taken_as_resolved": "7%"}, "dielectric constant κ": {"bar": "missed, with an error in a change of 37% (45% among films), against a bar of 15% and 90% for predicting no change", "least_change_taken_as_resolved": "45%"}, "Tauc gap": {"bar": "missed, with an error in a change of 23%, against a bar of 9% and 39% for predicting no change", "least_change_taken_as_resolved": "26%"}, "mean bond length": {"bar": "missed, with an error in a change of 2.7% among films, against a bar of 2% and 22% for predicting no change", "least_change_taken_as_resolved": "4%"}, "mean coordination number": {"bar": "missed, with an error in a change of 13% (15% among films), against a bar of 10% and 69% for predicting no change", "least_change_taken_as_resolved": "17%"}}}, "atoms_in_the_cell": {"Al": 25, "B": 2, "N": 19, "O": 38, "Si": 13}, "density_g_per_cm3": 3.053, "youngs_modulus_gpa": 177.474, "mean_coordination": 4.2, "mean_bond_length_angstrom": 1.775, "formation_energy_ev_per_atom": -2.414, "static_dielectric_constant": 8.477, "refractive_index": 1.791, "tauc_gap_ev": 5.101, "bulk_modulus_gpa": 119.136, "shear_modulus_gpa": 70.892, "electronic_dielectric_constant": 3.144, "hse06_gap_between_levels_at_gamma_ev": 4.618, "failures": [], "structure_from_the_learned_potential": {"cubic_cell_side_angstrom": 10.18, "positions_angstrom": {"Al": [[0.534, 7.896, 5.103], [2.837, 6.117, 6.158], [3.598, 0.264, 7.255], [0.283, 9.138, 0.619], [9.106, 1.339, 5.419], [7.409, 6.409, 4.502], [0.738, 5.064, 4.469], [5.879, 9.951, 9.081], [2.036, 7.529, 3.027], [4.308, 5.066, 8.452], [6.622, 2.871, 8.55], [6.553, 3.14, 4.566], [8.768, 7.419, 9.444], [7.493, 5.482, 8.001], [4.876, 9.179, 1.861], [3.671, 1.273, 2.711], [1.811, 2.322, 5.266], [3.693, 4.108, 3.613], [5.678, 8.07, 6.52], [8.863, 7.891, 2.921], [2.32, 2.818, 8.601], [6.791, 0.638, 3.596], [6.945, 5.734, 1.241], [8.818, 7.469, 6.749], [10.116, 1.581, 0.551]], "B": [[3.258, 0.677, 10.064], [5.842, 7.188, 9.277]], "N": [[0.797, 7.866, 9.588], [3.541, 3.797, 9.553], [8.933, 7.53, 4.797], [1.741, 6.596, 4.645], [0.413, 7.777, 2.028], [8.328, 1.326, 1.007], [5.989, 2.628, 0.205], [5.617, 2.47, 7.063], [7.089, 6.652, 9.784], [6.143, 9.72, 0.647], [7.99, 4.178, 1.271], [2.566, 6.448, 1.434], [4.51, 6.629, 9.418], [7.261, 1.42, 5.22], [5.245, 9.918, 6.501], [2.244, 1.305, 3.795], [2.913, 2.004, 6.774], [7.248, 0.881, 8.212], [3.766, 4.669, 6.739]], "O": [[2.165, 1.411, 9.762], [6.073, 4.586, 8.427], [4.18, 0.432, 9.043], [9.489, 0.363, 6.755], [9.937, 0.366, 9.38], [7.063, 6.773, 6.635], [7.132, 4.711, 4.712], [3.648, 8.317, 3.346], [2.223, 6.547, 7.726], [10.041, 4.834, 3.021], [4.318, 5.712, 3.781], [0.369, 3.141, 1.049], [0.372, 8.067, 6.827], [9.704, 0.942, 3.874], [5.835, 8.286, 8.369], [4.701, 3.06, 4.698], [7.657, 6.621, 2.623], [3.923, 2.995, 2.13], [6.074, 7.694, 4.506], [8.699, 8.747, 0.625], [10.149, 5.059, 6.06], [7.779, 9.523, 2.809], [5.144, 5.021, 1.259], [5.118, 0.297, 3.148], [10.065, 5.633, 0.477], [2.134, 3.9, 4.447], [8.468, 8.687, 8.155], [3.501, 0.192, 1.192], [9.069, 6.276, 8.092], [4.132, 7.351, 5.854], [8.328, 3.756, 7.641], [0.755, 3.466, 8.222], [0.07, 2.64, 5.836], [6.773, 2.355, 2.914], [0.715, 0.328, 1.661], [2.434, 9.237, 7.657], [1.16, 9.111, 4.01], [5.133, 7.439, 1.663]], "Si": [[9.659, 4.393, 1.523], [1.042, 6.75, 0.754], [9.895, 3.825, 7.066], [4.24, 3.123, 6.385], [0.928, 0.4, 3.335], [4.159, 6.419, 0.862], [8.824, 0.108, 8.172], [4.532, 7.248, 4.223], [4.611, 3.517, 0.618], [7.673, 9.944, 1.164], [6.34, 1.009, 6.651], [7.291, 2.639, 1.318], [1.538, 7.955, 8.01]]}}, "structure_relaxed_by_dft": {"cubic_cell_side_angstrom": 10.173, "positions_angstrom": {"Al": [[0.528, 7.899, 5.105], [2.842, 6.114, 6.152], [3.593, 0.263, 7.246], [0.28, 9.134, 0.615], [9.099, 1.349, 5.406], [7.402, 6.406, 4.497], [0.733, 5.063, 4.471], [5.872, 9.951, 9.061], [2.027, 7.527, 3.023], [4.295, 5.076, 8.451], [6.621, 2.877, 8.544], [6.552, 3.137, 4.543], [8.779, 7.402, 9.445], [7.473, 5.488, 8.025], [4.873, 9.167, 1.859], [3.685, 1.272, 2.722], [1.801, 2.322, 5.268], [3.684, 4.102, 3.614], [5.671, 8.067, 6.512], [8.855, 7.897, 2.916], [2.314, 2.816, 8.597], [6.791, 0.632, 3.593], [6.949, 5.727, 1.239], [8.809, 7.446, 6.746], [10.138, 1.577, 0.54]], "B": [[3.254, 0.679, 10.058], [5.838, 7.194, 9.278]], "N": [[0.795, 7.855, 9.579], [3.532, 3.8, 9.551], [8.921, 7.534, 4.8], [1.739, 6.598, 4.648], [0.408, 7.772, 2.025], [8.337, 1.322, 0.994], [5.983, 2.619, 0.197], [5.605, 2.464, 7.067], [7.089, 6.642, 9.77], [6.138, 9.703, 0.638], [7.987, 4.169, 1.258], [2.562, 6.435, 1.44], [4.506, 6.639, 9.425], [7.255, 1.424, 5.215], [5.245, 9.911, 6.496], [2.249, 1.309, 3.798], [2.905, 2.009, 6.78], [7.251, 0.883, 8.204], [3.782, 4.675, 6.731]], "O": [[2.152, 1.409, 9.761], [6.051, 4.589, 8.425], [4.174, 0.436, 9.031], [9.47, 0.345, 6.728], [9.936, 0.354, 9.367], [7.054, 6.763, 6.631], [7.14, 4.706, 4.697], [3.631, 8.321, 3.343], [2.224, 6.533, 7.721], [10.041, 4.825, 3.019], [4.307, 5.706, 3.768], [0.384, 3.144, 1.039], [0.369, 8.052, 6.827], [9.703, 0.982, 3.856], [5.826, 8.283, 8.357], [4.7, 3.051, 4.694], [7.66, 6.618, 2.619], [3.929, 2.993, 2.133], [6.069, 7.69, 4.499], [8.694, 8.737, 0.616], [10.118, 5.055, 6.051], [7.779, 9.514, 2.804], [5.153, 5.013, 1.256], [5.122, 0.284, 3.151], [10.039, 5.642, 0.48], [2.128, 3.903, 4.46], [8.47, 8.667, 8.149], [3.507, 0.196, 1.195], [9.067, 6.258, 8.091], [4.129, 7.346, 5.845], [8.307, 3.751, 7.664], [0.747, 3.471, 8.228], [0.065, 2.637, 5.856], [6.77, 2.344, 2.9], [0.727, 0.323, 1.658], [2.434, 9.227, 7.658], [1.141, 9.109, 4.007], [5.136, 7.426, 1.686]], "Si": [[9.652, 4.386, 1.518], [1.04, 6.744, 0.757], [9.872, 3.828, 7.073], [4.239, 3.123, 6.384], [0.932, 0.411, 3.332], [4.16, 6.409, 0.876], [8.82, 0.098, 8.158], [4.525, 7.245, 4.21], [4.608, 3.509, 0.617], [7.671, 9.937, 1.149], [6.334, 1.013, 6.645], [7.291, 2.629, 1.304], [1.537, 7.943, 8.007]]}}, "run_times": ["melt and quench on the learned potential PET-MAD-S 1.6 (with VASP's single points, to correct its pressure), 6 runs (97 to 102 atoms): 5,715 to 5,979 s each on 4 vCPUs (AMD EPYC).", "r²SCAN+rVV10 relaxation in VASP, 6 runs (97 to 102 atoms): 160 to 428 s each on 16 vCPUs (AMD EPYC, Intel Xeon).", "r²SCAN response to a field in VASP, 4 runs (97 to 102 atoms): 500 to 1,167 s each on 16 vCPUs (AMD EPYC).", "r²SCAN+rVV10 force constants in VASP, 4 runs (97 to 102 atoms): 356 to 577 s each on 16 vCPUs (AMD EPYC).", "r²SCAN+rVV10 elastic constants in VASP, 6 runs (97 to 102 atoms): 394 to 808 s each on 16 vCPUs (AMD EPYC).", "HSE06 levels in VASP, 4 runs (97 to 102 atoms): 73 to 86 s each on 16 vCPUs (AMD EPYC).", "r²SCAN optical spectrum in VASP, 4 runs (97 to 102 atoms): 229 to 522 s each on 16 vCPUs (AMD EPYC, Intel Xeon)."]}